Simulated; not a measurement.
{"series": "Atoms on a site of Se, beside a vacancy on a site of Se across the layer, in monolayer MoSe₂", "what_changes": "what is put in", "about": "These values are gathered from the members' own records, and the series may have further members that aren't given here. A pair of members is compared in the methods that have both. The methods disagree on it if two put it in opposite orders, each by more than any stated margin, and it's otherwise too close to tell if one is within that margin. Signs are counted likewise. A percentage is null where the mean size is within the margin. Agreement between methods doesn't show that they're right.", "quantities": [{"quantity": "the neutral defect's formation energy, with every element from its own phase, in eV", "methods_and_checks": ["Plane-wave DFT, of single defects or pairs in free-standing monolayers, in cells of 72 to 252 sites at Γ, with no spin–orbit coupling. Each charge's lowest shape and spin was searched for, and charged cells are corrected to a lone defect. HSE06, r²SCAN+rVV10 and rev-vdW-DF2 are relaxed on their own lattices. The screened hybrid, whose exact exchange follows the sheet's screening, is a single point on HSE06's structure. X_Y is X on a site of Y, v a vacancy, ad an adatom and i an interstitial. The levels missed their lab check, by about 15% of the gap against 12 that were measured on substrates, and ordered those no better than chance. HSE06's type of doping was right in 24 of 26 cases. No formation energy was checked against a measurement."], "members": [{"member": "v_Se–v_Se(across)", "HSE06": 5.39, "r²SCAN+rVV10": 5.35, "rev-vdW-DF2": 4.97}, {"member": "H_Se–v_Se(across)", "HSE06": 4.88, "r²SCAN+rVV10": 4.89, "rev-vdW-DF2": 4.66}, {"member": "C_Se–v_Se(across)", "HSE06": 4.95, "r²SCAN+rVV10": 4.82, "rev-vdW-DF2": 4.59}, {"member": "N_Se–v_Se(across)", "HSE06": 3.55, "r²SCAN+rVV10": 3.25, "rev-vdW-DF2": 3.11}, {"member": "O_Se–v_Se(across)", "HSE06": 1.47, "r²SCAN+rVV10": 1.08, "rev-vdW-DF2": 0.78}, {"member": "F_Se–v_Se(across)", "HSE06": 1.94, "r²SCAN+rVV10": 1.57, "rev-vdW-DF2": 1.58}, {"member": "Si_Se–v_Se(across)", "HSE06": 5.59, "r²SCAN+rVV10": 5.58, "rev-vdW-DF2": 5.22}, {"member": "P_Se–v_Se(across)", "HSE06": 4.13, "r²SCAN+rVV10": 4.11, "rev-vdW-DF2": 3.88}, {"member": "S_Se–v_Se(across)", "HSE06": 2.46, "r²SCAN+rVV10": 2.41, "rev-vdW-DF2": 2.16}, {"member": "Cl_Se–v_Se(across)", "HSE06": 3.15, "r²SCAN+rVV10": 2.85, "rev-vdW-DF2": 2.77}, {"member": "As_Se–v_Se(across)", "HSE06": 4.55, "r²SCAN+rVV10": 4.55, "rev-vdW-DF2": 4.34}, {"member": "Br_Se–v_Se(across)", "HSE06": 3.64, "r²SCAN+rVV10": 3.64, "rev-vdW-DF2": 3.54}, {"member": "Mo_Se–v_Se(across)", "HSE06": 7.47, "r²SCAN+rVV10": 7.51, "rev-vdW-DF2": 7.08}, {"member": "Te_Se–v_Se(across)", "HSE06": 3.69, "r²SCAN+rVV10": 3.72, "rev-vdW-DF2": 3.47}], "agreement": {"margin": 0.1, "all methods": {"on_each_member's_sign": {"agree": 14, "disagree": 0}, "on_each_pair's_order": {"agree": 88, "disagree": 0, "too_close_to_tell": 3}}, "r²SCAN+rVV10 against HSE06": {"on_each_member's_sign": {"agree": 14, "disagree": 0}, "on_each_pair's_order": {"agree": 88, "disagree": 0, "too_close_to_tell": 3}, "mean_difference": -0.109, "mean_absolute_difference_as_percent_of_the_mean_size": 3.0, "mean_absolute_difference_in_changes_between_members_as_percent_of_their_mean_size": 9.4}, "rev-vdW-DF2 against HSE06": {"on_each_member's_sign": {"agree": 14, "disagree": 0}, "on_each_pair's_order": {"agree": 88, "disagree": 0, "too_close_to_tell": 3}, "mean_difference": -0.336, "mean_absolute_difference_as_percent_of_the_mean_size": 8.3, "mean_absolute_difference_in_changes_between_members_as_percent_of_their_mean_size": 8.4}}}, {"quantity": "the (+1/0) level, in eV above the middle of each method's own gap", "methods_and_checks": ["Plane-wave DFT, of single defects or pairs in free-standing monolayers, in cells of 72 to 252 sites at Γ, with no spin–orbit coupling. Each charge's lowest shape and spin was searched for, and charged cells are corrected to a lone defect. HSE06, r²SCAN+rVV10 and rev-vdW-DF2 are relaxed on their own lattices. The screened hybrid, whose exact exchange follows the sheet's screening, is a single point on HSE06's structure. X_Y is X on a site of Y, v a vacancy, ad an adatom and i an interstitial. The levels missed their lab check, by about 15% of the gap against 12 that were measured on substrates, and ordered those no better than chance. HSE06's type of doping was right in 24 of 26 cases. No formation energy was checked against a measurement."], "members": [{"member": "v_Se–v_Se(across)", "note": "No such level was found in or near the gap."}, {"member": "H_Se–v_Se(across)", "note": "HSE06's gap is 1.98 eV.", "HSE06": -0.49, "screened hybrid": -0.45, "r²SCAN+rVV10": -0.44, "rev-vdW-DF2": -0.4}, {"member": "C_Se–v_Se(across)", "note": "HSE06's gap is 1.98 eV.", "HSE06": -1.12, "screened hybrid": -1.06, "r²SCAN+rVV10": -1.0, "rev-vdW-DF2": -1.03}, {"member": "N_Se–v_Se(across)", "note": "HSE06's gap is 1.98 eV.", "HSE06": -0.42, "screened hybrid": -0.38, "r²SCAN+rVV10": -0.36, "rev-vdW-DF2": -0.33}, {"member": "O_Se–v_Se(across)", "note": "HSE06's gap is 1.98 eV.", "HSE06": -1.0, "screened hybrid": -1.0, "r²SCAN+rVV10": -0.95, "rev-vdW-DF2": -1.01}, {"member": "F_Se–v_Se(across)", "note": "HSE06's gap is 1.98 eV.", "HSE06": -0.38, "screened hybrid": -0.32, "r²SCAN+rVV10": -0.29, "rev-vdW-DF2": -0.23}, {"member": "Si_Se–v_Se(across)", "note": "No such level was found in or near the gap."}, {"member": "P_Se–v_Se(across)", "note": "HSE06's gap is 1.98 eV.", "HSE06": -0.68, "screened hybrid": -0.67, "r²SCAN+rVV10": -0.58, "rev-vdW-DF2": -0.62}, {"member": "S_Se–v_Se(across)", "note": "HSE06's gap is 1.98 eV.", "HSE06": -1.25, "screened hybrid": -1.23, "r²SCAN+rVV10": -1.17}, {"member": "Cl_Se–v_Se(across)", "note": "HSE06's gap is 1.98 eV.", "HSE06": -0.42, "screened hybrid": -0.35, "r²SCAN+rVV10": -0.33, "rev-vdW-DF2": -0.25}, {"member": "As_Se–v_Se(across)", "note": "HSE06's gap is 1.98 eV.", "HSE06": -0.93, "screened hybrid": -0.93, "r²SCAN+rVV10": -0.83, "rev-vdW-DF2": -0.86}, {"member": "Br_Se–v_Se(across)", "note": "HSE06's gap is 1.98 eV.", "HSE06": -0.43, "screened hybrid": -0.36, "r²SCAN+rVV10": -0.33, "rev-vdW-DF2": -0.25}, {"member": "Mo_Se–v_Se(across)", "note": "HSE06's gap is 1.98 eV.", "HSE06": -0.57, "screened hybrid": -0.55, "r²SCAN+rVV10": -0.56, "rev-vdW-DF2": -0.62}, {"member": "Te_Se–v_Se(across)", "note": "HSE06's gap is 1.98 eV.", "HSE06": -1.2, "screened hybrid": -1.19, "r²SCAN+rVV10": -1.13}], "agreement": {"margin": 0.1, "all methods": {"on_each_member's_sign": {"agree": 12, "disagree": 0}, "on_each_pair's_order": {"agree": 51, "disagree": 0, "too_close_to_tell": 15}}, "screened hybrid against HSE06": {"on_each_member's_sign": {"agree": 12, "disagree": 0}, "on_each_pair's_order": {"agree": 52, "disagree": 0, "too_close_to_tell": 14}, "mean_difference": 0.0333, "mean_absolute_difference_as_percent_of_the_mean_size": 4.5, "mean_absolute_difference_in_changes_between_members_as_percent_of_their_mean_size": 8.1}, "r²SCAN+rVV10 against HSE06": {"on_each_member's_sign": {"agree": 12, "disagree": 0}, "on_each_pair's_order": {"agree": 51, "disagree": 0, "too_close_to_tell": 15}, "mean_difference": 0.0767, "mean_absolute_difference_as_percent_of_the_mean_size": 10.3, "mean_absolute_difference_in_changes_between_members_as_percent_of_their_mean_size": 8.8}, "rev-vdW-DF2 against HSE06": {"on_each_member's_sign": {"agree": 10, "disagree": 0}, "on_each_pair's_order": {"agree": 32, "disagree": 0, "too_close_to_tell": 13}, "mean_difference": 0.084, "mean_absolute_difference_as_percent_of_the_mean_size": 14.9, "mean_absolute_difference_in_changes_between_members_as_percent_of_their_mean_size": 27.2}}}, {"quantity": "the (0/-1) level, in eV above the middle of each method's own gap", "methods_and_checks": ["Plane-wave DFT, of single defects or pairs in free-standing monolayers, in cells of 72 to 252 sites at Γ, with no spin–orbit coupling. Each charge's lowest shape and spin was searched for, and charged cells are corrected to a lone defect. HSE06, r²SCAN+rVV10 and rev-vdW-DF2 are relaxed on their own lattices. The screened hybrid, whose exact exchange follows the sheet's screening, is a single point on HSE06's structure. X_Y is X on a site of Y, v a vacancy, ad an adatom and i an interstitial. The levels missed their lab check, by about 15% of the gap against 12 that were measured on substrates, and ordered those no better than chance. HSE06's type of doping was right in 24 of 26 cases. No formation energy was checked against a measurement."], "members": [{"member": "v_Se–v_Se(across)", "note": "HSE06's gap is 1.98 eV.", "HSE06": 0.48, "screened hybrid": 0.52, "r²SCAN+rVV10": 0.52, "rev-vdW-DF2": 0.56}, {"member": "H_Se–v_Se(across)", "note": "HSE06's gap is 1.98 eV.", "HSE06": 0.47, "screened hybrid": 0.49, "r²SCAN+rVV10": 0.46, "rev-vdW-DF2": 0.36}, {"member": "C_Se–v_Se(across)", "note": "HSE06's gap is 1.98 eV.", "HSE06": 0.5, "screened hybrid": 0.53, "r²SCAN+rVV10": 0.54, "rev-vdW-DF2": 0.58}, {"member": "N_Se–v_Se(across)", "note": "HSE06's gap is 1.98 eV.", "HSE06": 0.36, "screened hybrid": 0.42, "r²SCAN+rVV10": 0.45, "rev-vdW-DF2": 0.54}, {"member": "O_Se–v_Se(across)", "note": "HSE06's gap is 1.98 eV.", "HSE06": 0.51, "screened hybrid": 0.56, "r²SCAN+rVV10": 0.58, "rev-vdW-DF2": 0.63}, {"member": "F_Se–v_Se(across)", "note": "HSE06's gap is 1.98 eV.", "HSE06": 0.6, "screened hybrid": 0.67, "r²SCAN+rVV10": 0.69, "rev-vdW-DF2": 0.74}, {"member": "Si_Se–v_Se(across)", "note": "HSE06's gap is 1.98 eV.", "HSE06": 0.38, "screened hybrid": 0.44, "r²SCAN+rVV10": 0.46, "rev-vdW-DF2": 0.54}, {"member": "P_Se–v_Se(across)", "note": "HSE06's gap is 1.98 eV.", "HSE06": 0.04, "screened hybrid": 0.05, "r²SCAN+rVV10": 0.1, "rev-vdW-DF2": -0.01}, {"member": "S_Se–v_Se(across)", "note": "HSE06's gap is 1.98 eV.", "HSE06": 0.47, "screened hybrid": 0.53, "r²SCAN+rVV10": 0.55, "rev-vdW-DF2": 0.62}, {"member": "Cl_Se–v_Se(across)", "note": "HSE06's gap is 1.98 eV.", "HSE06": 0.55, "screened hybrid": 0.62, "r²SCAN+rVV10": 0.63, "rev-vdW-DF2": 0.7}, {"member": "As_Se–v_Se(across)", "note": "HSE06's gap is 1.98 eV.", "HSE06": -0.19, "screened hybrid": -0.18, "r²SCAN+rVV10": -0.13, "rev-vdW-DF2": -0.23}, {"member": "Br_Se–v_Se(across)", "note": "HSE06's gap is 1.98 eV.", "HSE06": 0.54, "screened hybrid": 0.61, "r²SCAN+rVV10": 0.62, "rev-vdW-DF2": 0.69}, {"member": "Mo_Se–v_Se(across)", "note": "HSE06's gap is 1.98 eV.", "HSE06": 0.51, "screened hybrid": 0.55, "r²SCAN+rVV10": 0.57, "rev-vdW-DF2": 0.63}, {"member": "Te_Se–v_Se(across)", "note": "HSE06's gap is 1.98 eV.", "HSE06": 0.42, "screened hybrid": 0.5, "r²SCAN+rVV10": 0.52, "rev-vdW-DF2": 0.6}], "agreement": {"margin": 0.1, "all methods": {"on_each_member's_sign": {"agree": 13, "disagree": 0, "too_close_to_tell": 1}, "on_each_pair's_order": {"agree": 35, "disagree": 1, "too_close_to_tell": 55}}, "screened hybrid against HSE06": {"on_each_member's_sign": {"agree": 13, "disagree": 0, "too_close_to_tell": 1}, "on_each_pair's_order": {"agree": 43, "disagree": 0, "too_close_to_tell": 48}, "mean_difference": 0.0479, "mean_absolute_difference_as_percent_of_the_mean_size": 11.1, "mean_absolute_difference_in_changes_between_members_as_percent_of_their_mean_size": 13.0}, "r²SCAN+rVV10 against HSE06": {"on_each_member's_sign": {"agree": 13, "disagree": 0, "too_close_to_tell": 1}, "on_each_pair's_order": {"agree": 40, "disagree": 0, "too_close_to_tell": 51}, "mean_difference": 0.0657, "mean_absolute_difference_as_percent_of_the_mean_size": 15.6, "mean_absolute_difference_in_changes_between_members_as_percent_of_their_mean_size": 14.5}, "rev-vdW-DF2 against HSE06": {"on_each_member's_sign": {"agree": 13, "disagree": 0, "too_close_to_tell": 1}, "on_each_pair's_order": {"agree": 35, "disagree": 1, "too_close_to_tell": 55}, "mean_difference": 0.0936, "mean_absolute_difference_as_percent_of_the_mean_size": 28.4, "mean_absolute_difference_in_changes_between_members_as_percent_of_their_mean_size": 47.7}}}]}